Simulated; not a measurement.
{"material": "ZrO2 with Y on 12.5% of the cation sites and compensating vacancies on 3.12% of the O sites, as a (001) film at -2% biaxial strain", "series": ["ZrO2 with 2n Y on cation sites and n anion vacancies, in a cell of 32 formula units, as a (001) film at -2% strain: the number n changes", "Fluorite oxides with 4 Y on cation sites and 2 anion vacancies, in a cell of 32 formula units, as a (001) film at -2% strain: the host changes", "ZrO2 with 4 X on cation sites and 2 anion vacancies, in a cell of 32 formula units, as a (001) film at -2% strain: the element X changes", "ZrO2 with 4 Y on cation sites and 2 anion vacancies, in a cell of 32 formula units, as a (001) film: the strain changes"], "method": "Plane-wave PAW DFT in our DFT code, with static nuclei, in a neutral periodic cell of 32 formula units, Zr28Y4O62. Structures were searched with the learned potential PET-MAD, which also proposed the steps, and relaxed on r²SCAN+rVV10's forces at the k-point (¼, ¼, ¼). Values in r²SCAN, PBEsol and LDA are each relaxed again in that functional, on its own lattice, and HSE06's are single points on the r²SCAN+rVV10 structures. Energies, gaps and charges are taken on four k-points that include Γ, after a search for lower electronic states, which also tries spin in the main method, and in the others if the gap is narrow. A gap is between the last filled and the first empty level there, a defect's included. The smooth cutoff is centred at 570 eV, or 510 eV in HSE06. The film is a bulk cell with no surfaces, whose plane is held at this strain from the same composition's stress-free polar phase (positive is tensile). It can stretch and shear out of that plane. The polar phase's long axis is a, its polar and spacer layers alternate along b, and its polar axis is c. Space groups are those of the pure oxides. Each phase was tested for a plateau by relaxing its atoms further, towards 0.001 eV/Å, and then its cell if they moved, and any fall of over 0.5 meV per formula unit was kept. The cations are in one fixed quasi-random arrangement. Coordinations are Hoppe's effective ones, with their weighted bond lengths. PET-MAD tried each compensating vacancy or guest anion on each site in turn, separately in each stress-free phase. With several such vacancies that reaches only a few of their arrangements, so a phase's lowest one may lie several to tens of meV per formula unit under the one that is given. The search for the tetragonal phase leans against forms in which Hf and Zr lose their eighth bond, and of two searches for a sevenfold phase, one that keeps it whole is preferred to one that half collapses. Each rival phase is clamped to the same plane, in the lowest of the orientations that fit it best. The polar phase has the film's named orientation, and is listed again in its own lowest one, which is the fair match for its rivals. Lattices are in the first one's axes. The orientations that are tried follow the pure phase's shape and symmetry, so with dopants or vacancies an untried one can lie lower. The other methods keep the main one's orientations, which needn't be their lowest, as the functionals differ in how far they favour a denser one. A phase that wasn't found may last in an orientation that fits less well. Two cells' levels are lined up by the mean electrostatic potential at their O atoms. There is no vibrational, surface or interface energy.", "known_errors": ["The checks against measurements give mean differences, for r²SCAN+rVV10 unless another method is named. Our marks were set beforehand. A value's is in brackets, and changes between compositions or stresses have to be within 50% of their size, with 80% going the right way.", "The polar phase's lattice constants, against measured ones of HfO2 with Ce, Y or Zr and of ZrO2: 0.6% off on 16 values (mark 1%). This met our marks.", "The HSE06 gap, against a film of Hf0.5Zr0.5O2: 6% too high on 1 value (mark 10%). This met our marks.", "The tetragonal phase's energy over the monoclinic's at 0 K, against the heats of that change in hot HfO2 and ZrO2: 28% too high on 2 values (mark 30%); the change is 98% off. This missed our marks.", "Whether the dopants with which one lab found a high remanent polarisation (Y, La, Sr, Ba, Nd, Sm and Er) favour polar over monoclinic HfO2, at 6.25%, more than those with a low one (Al, Ga, In, Mg, Co and Ni): 42 of 42 pairs go the right way. This met our marks. The order within either group wasn't tested.", "Which way HfO2's phases move with more Y, Sr, Ba, Mg or Ce, against experiment: 5 of 6 go the right way. This met our marks. The wrong one is Mg's.", "Other dopants weren't checked, nor the effects of vacancies or strain.", "VASP's r²SCAN+rVV10 differs by 6% on 23 energies (of 36 meV per formula unit on average).", "In undoped crystals, on 33 energies (of 47 meV per formula unit on average), the differences from the RPA are 6% for r²SCAN+rVV10, 33% for r²SCAN, 13% for PBEsol, 35% for LDA and 50% for HSE06.", "A doped cell's stress-free phases are searched twice, the second time harder. So a lower form may remain.", "Another quasi-random arrangement of the dopants changed 84 energies between phases by 24% on average, and 28 meV per formula unit at most."], "doubts": ["Some of these results are doubtful; see the notes after them."], "lowest_of_these": {"r²SCAN+rVV10": "tetragonal", "r²SCAN": "tetragonal", "PBEsol": "tetragonal", "HSE06": "tetragonal"}, "phases": {"polar orthorhombic (Pca2₁)": {"search": "PET-MAD relaxed 17 starts, of which 17 kept this phase, and r²SCAN+rVV10 refined 1.", "r²SCAN+rVV10": {"a_b_c_A": [5.177, 4.999, 5.225], "angles_deg": [89.5, 89.8, 90.0], "volume_per_cation_site_A3": 33.81, "by_element": {"Y": {"coordination": 6.9, "bond_A": 2.283, "bader_charge_e": 2.25}, "Zr": {"coordination": 6.5, "bond_A": 2.122, "bader_charge_e": 2.67}, "O": {"coordination": 3.4, "bond_A": 2.134, "bader_charge_e": -1.35}}, "mean_anion_shifts_from_fluorite_A": {"tetragonal_along_a": 0.291, "polar_along_c": 0.237, "antipolar_along_c": 0.228}, "mean_stress_in_the_plane_GPa": -8.8, "rms_shift_from_the_pure_phase_A": 0.17}, "r²SCAN": {"a_b_c_A": [5.192, 5.01, 5.236], "angles_deg": [89.5, 89.9, 90.0]}, "PBEsol": {"a_b_c_A": [5.163, 4.988, 5.213], "angles_deg": [89.5, 89.8, 90.0]}, "gap_eV": {"r²SCAN+rVV10": 3.94, "r²SCAN": 3.96, "PBEsol": 3.49, "HSE06": 5.02}, "lowest_sites_found": [{"what": "anion vacancy", "bonded_sites": ["Zr", "Zr", "Zr"], "nearest_dopant_A": 3.5, "nearest_vacancy_A": 6.9}, {"what": "anion vacancy", "bonded_sites": ["Zr", "Zr", "Zr"], "nearest_dopant_A": 4.4, "nearest_vacancy_A": 6.9}]}, "monoclinic (P2₁/c)": {"search": "PET-MAD relaxed 20 starts, of which 19 kept this phase, and r²SCAN+rVV10 refined 4.", "r²SCAN+rVV10": {"a_b_c_A": [5.177, 4.999, 5.41], "angles_deg": [97.6, 90.3, 90.0], "volume_per_cation_site_A3": 34.7, "by_element": {"Y": {"coordination": 6.6, "bond_A": 2.263, "bader_charge_e": 2.24}, "Zr": {"coordination": 6.4, "bond_A": 2.117, "bader_charge_e": 2.67}, "O": {"coordination": 3.3, "bond_A": 2.129, "bader_charge_e": -1.35}}, "mean_stress_in_the_plane_GPa": -8.8}, "r²SCAN": {"a_b_c_A": [5.192, 5.01, 5.431], "angles_deg": [97.7, 90.3, 90.0]}, "PBEsol": {"a_b_c_A": [5.163, 4.988, 5.406], "angles_deg": [97.9, 90.3, 90.0]}, "LDA": {"a_b_c_A": [5.115, 4.955, 5.361], "angles_deg": [97.9, 90.3, 90.0]}, "gap_eV": {"r²SCAN+rVV10": 4.04, "r²SCAN": 4.07, "PBEsol": 3.57, "LDA": 3.54, "HSE06": 5.14}, "last_filled_and_first_empty_levels'_shifts_from_the_polar_phase_eV": {"HSE06": [-0.16, -0.04]}, "lowest_sites_found": [{"what": "anion vacancy", "bonded_sites": ["Y", "Zr", "Zr"], "nearest_dopant_A": 2.0, "nearest_vacancy_A": 5.4}, {"what": "anion vacancy", "bonded_sites": ["Zr", "Zr", "Zr"], "nearest_dopant_A": 3.5, "nearest_vacancy_A": 5.4}]}, "antipolar orthorhombic (Pbca)": {"search": "PET-MAD relaxed 18 starts, of which 18 kept this phase, and r²SCAN+rVV10 refined 1.", "r²SCAN+rVV10": {"a_b_c_A": [5.177, 4.999, 5.299], "angles_deg": [90.7, 90.5, 90.0], "volume_per_cation_site_A3": 34.28, "by_element": {"Y": {"coordination": 6.7, "bond_A": 2.285, "bader_charge_e": 2.25}, "Zr": {"coordination": 6.6, "bond_A": 2.138, "bader_charge_e": 2.68}, "O": {"coordination": 3.4, "bond_A": 2.149, "bader_charge_e": -1.35}}, "mean_stress_in_the_plane_GPa": -1.5}, "r²SCAN": {"a_b_c_A": [5.192, 5.01, 5.309], "angles_deg": [90.7, 90.5, 90.0]}, "PBEsol": {"a_b_c_A": [5.163, 4.988, 5.286], "angles_deg": [90.7, 90.5, 90.0]}, "LDA": {"a_b_c_A": [5.115, 4.955, 5.245], "angles_deg": [90.7, 90.4, 90.0]}, "gap_eV": {"r²SCAN+rVV10": 4.15, "r²SCAN": 4.2, "PBEsol": 3.69, "LDA": 3.68, "HSE06": 5.26}, "last_filled_and_first_empty_levels'_shifts_from_the_polar_phase_eV": {"HSE06": [-0.16, 0.08]}, "lowest_sites_found": [{"what": "anion vacancy", "bonded_sites": ["Y", "Zr", "Zr"], "nearest_dopant_A": 2.0, "nearest_vacancy_A": 5.2}, {"what": "anion vacancy", "bonded_sites": ["Zr", "Zr", "Zr"], "nearest_dopant_A": 3.5, "nearest_vacancy_A": 5.2}]}, "tetragonal (P4₂/nmc)": {"search": "PET-MAD relaxed 19 starts, of which 19 kept this phase, and r²SCAN+rVV10 refined 3.", "r²SCAN+rVV10": {"a_b_c_A": [5.177, 4.999, 5.182], "angles_deg": [90.1, 90.0, 90.0], "volume_per_cation_site_A3": 33.53, "by_element": {"Y": {"coordination": 7.8, "bond_A": 2.322, "bader_charge_e": 2.26}, "Zr": {"coordination": 6.8, "bond_A": 2.151, "bader_charge_e": 2.69}, "O": {"coordination": 3.5, "bond_A": 2.168, "bader_charge_e": -1.36}}, "mean_stress_in_the_plane_GPa": -3.4, "rms_shift_from_the_pure_phase_A": 0.19, "share_of_Hf_and_Zr_with_eight_bonds_of_those_that_vacancies_allow": 0.95}, "r²SCAN": {"a_b_c_A": [5.192, 5.01, 5.205], "angles_deg": [90.2, 90.0, 90.0]}, "PBEsol": {"a_b_c_A": [5.163, 4.988, 5.162], "angles_deg": [90.1, 90.0, 90.0]}, "LDA": {"a_b_c_A": [5.115, 4.955, 5.106], "angles_deg": [90.1, 90.0, 90.0]}, "gap_eV": {"r²SCAN+rVV10": 4.38, "r²SCAN": 4.41, "PBEsol": 3.85, "LDA": 3.83, "HSE06": 5.53}, "last_filled_and_first_empty_levels'_shifts_from_the_polar_phase_eV": {"HSE06": [-0.09, 0.41]}, "lowest_sites_found": [{"what": "anion vacancy", "bonded_sites": ["Zr", "Zr", "Zr", "Zr"], "nearest_dopant_A": 4.2, "nearest_vacancy_A": 6.3}, {"what": "anion vacancy", "bonded_sites": ["Zr", "Zr", "Zr", "Zr"], "nearest_dopant_A": 4.1, "nearest_vacancy_A": 6.3}]}, "best-oriented polar": {"search": "PET-MAD relaxed 18 starts, of which 18 kept this phase, and r²SCAN+rVV10 refined 1.", "r²SCAN+rVV10": {"a_b_c_A": [5.177, 4.999, 5.321], "angles_deg": [89.9, 89.9, 90.0], "volume_per_cation_site_A3": 34.43, "by_element": {"Y": {"coordination": 6.8, "bond_A": 2.291, "bader_charge_e": 2.25}, "Zr": {"coordination": 6.5, "bond_A": 2.132, "bader_charge_e": 2.67}, "O": {"coordination": 3.3, "bond_A": 2.143, "bader_charge_e": -1.35}}, "mean_stress_in_the_plane_GPa": -2.7}, "r²SCAN": {"a_b_c_A": [5.192, 5.01, 5.334]}, "PBEsol": {"a_b_c_A": [5.163, 4.988, 5.307]}, "LDA": {"a_b_c_A": [5.115, 4.955, 5.264], "angles_deg": [89.9, 89.9, 90.0]}, "gap_eV": {"r²SCAN+rVV10": 3.88, "r²SCAN": 3.95, "PBEsol": 3.47, "LDA": 3.43, "HSE06": 4.97}, "last_filled_and_first_empty_levels'_shifts_from_the_polar_phase_eV": {"HSE06": [-0.1, -0.15]}}, "non-polar orthorhombic (Pbcn)": {"not_found": "It wasn't found without stress, so it wasn't tried as a film."}}, "r²SCAN+rVV10_structure_of_the_polar_phase": {"cell_A": [[10.354, 0.0, 0.0], [0.0, 9.999, 0.0], [0.034, 0.093, 10.449]], "fractional_positions": {"Y": "0.0094 0.0064 0.0076; 0.2403 0.5078 0.2622; 0.5037 0.5121 0.5051; 0.4877 0.7462 0.7542", "Zr": "0.0191 0.0060 0.4992; 0.0026 0.2349 0.2550; 0.9865 0.2392 0.7520; 0.0163 0.5055 0.0000; 0.0081 0.5061 0.5055; 0.9843 0.7386 0.2511; 0.9824 0.7396 0.7526; 0.2393 0.0045 0.2491; 0.2333 0.0094 0.7495; 0.2675 0.2371 0.9963; 0.2704 0.2406 0.4997; 0.2342 0.5067 0.7533; 0.2623 0.7361 0.9999; 0.2458 0.7422 0.5187; 0.5153 0.0047 0.9960; 0.5276 0.0298 0.5055; 0.4838 0.2406 0.2395; 0.4849 0.2457 0.7499; 0.5171 0.5044 0.9960; 0.4871 0.7391 0.2326; 0.7352 0.0107 0.2473; 0.7374 0.0083 0.7441; 0.7559 0.2356 0.9847; 0.7723 0.2471 0.4923; 0.7272 0.5229 0.2613; 0.7350 0.5091 0.7448; 0.7664 0.7367 0.9933; 0.7621 0.7466 0.5017", "O": "0.1413 0.1447 0.1294; 0.1269 0.1452 0.3788; 0.1342 0.1435 0.6249; 0.1200 0.1467 0.8717; 0.0571 0.4044 0.1746; 0.1726 0.4060 0.4459; 0.0656 0.4076 0.6849; 0.1802 0.4051 0.9301; 0.1253 0.6501 0.1261; 0.1057 0.6448 0.3857; 0.1236 0.6381 0.6326; 0.1169 0.6410 0.8763; 0.0674 0.9128 0.1976; 0.1926 0.9112 0.4271; 0.0761 0.8980 0.6652; 0.1822 0.8990 0.9151; 0.3858 0.1004 0.1225; 0.3802 0.0932 0.3741; 0.3878 0.1163 0.6235; 0.3687 0.0999 0.8724; 0.3334 0.3422 0.1575; 0.4136 0.3488 0.3962; 0.3213 0.3459 0.6693; 0.4330 0.3376 0.9213; 0.3903 0.6017 0.1262; 0.3693 0.6628 0.3842; 0.3650 0.6108 0.6332; 0.3650 0.5981 0.8833; 0.3177 0.8389 0.1789; 0.3304 0.8643 0.6525; 0.4302 0.8364 0.9444; 0.6343 0.1361 0.1169; 0.6262 0.1526 0.3700; 0.6367 0.1552 0.6188; 0.6160 0.1399 0.8678; 0.6078 0.3889 0.1625; 0.6792 0.4074 0.4207; 0.5701 0.4102 0.6853; 0.6809 0.4021 0.9168; 0.6310 0.6434 0.1229; 0.6176 0.6512 0.3652; 0.6373 0.6461 0.6226; 0.6229 0.6356 0.8797; 0.5707 0.9091 0.1742; 0.6595 0.9031 0.4142; 0.5797 0.9180 0.6602; 0.6770 0.9009 0.9142; 0.8736 0.1470 0.1339; 0.8731 0.1034 0.3762; 0.8873 0.1063 0.6234; 0.8610 0.1072 0.8711; 0.9237 0.3525 0.4011; 0.8247 0.3471 0.6622; 0.9269 0.3388 0.9316; 0.8751 0.5960 0.1298; 0.8621 0.6121 0.3809; 0.8811 0.6098 0.6268; 0.8681 0.5979 0.8753; 0.8249 0.8523 0.1627; 0.9260 0.8471 0.4243; 0.8229 0.8455 0.6705; 0.9252 0.8340 0.9173"}}, "notes_on_the_results": {"doubts": ["Of two searches for the stress-free polar phase, before any neutral vacancy was added, the less distorted cell was kept, which lay 15% of the way to another phase or variant. The other, at 28%, was 20 meV per formula unit lower in r²SCAN+rVV10.", "In LDA, the polar phase relaxed to a structure nearer to the tetragonal phase. It ended 0.19 Å rms from the pure tetragonal phase, with 0 atoms over 0.7 Å from its sites, and 14% of the way to the polar phase."]}, "run_times": ["one phase's search with PET-MAD, and its r²SCAN+rVV10 relaxations in our DFT code, 5 runs (94 atoms): 1,100 to 2,334 s each on 4 vCPUs (AMD EPYC).", "one phase's search with PET-MAD, and its r²SCAN+rVV10 relaxations in our DFT code, 5 runs (94 atoms): 1,841 to 5,815 s each on 8 vCPUs (AMD EPYC).", "tighter r²SCAN+rVV10 relaxations of the phases in our DFT code, 6 runs (94 atoms): 43 to 101 s each on 8 vCPUs (AMD EPYC 9755, Intel Xeon).", "one phase's r²SCAN+rVV10 relaxations in our DFT code as a clamped film, with starts and steps from PET-MAD, 5 runs (94 atoms): 154 to 435 s each on 8 vCPUs (AMD EPYC, AMD EPYC 9755, Intel Xeon).", "r²SCAN+rVV10 single points in our DFT code, with a search for lower electronic states and Bader charges (94 atoms): 1,082 s on 8 vCPUs (AMD EPYC 9755).", "the phases, bands and saddle relaxed again in r²SCAN, in our DFT code, with steps from PET-MAD (94 atoms): 219 s on 8 vCPUs (AMD EPYC 9755).", "tighter r²SCAN relaxations of the phases in our DFT code (94 atoms): 299 s on 8 vCPUs (AMD EPYC 9755).", "r²SCAN single points in our DFT code, with a search for lower electronic states (94 atoms): 371 s on 8 vCPUs (AMD EPYC 9755).", "the phases, bands and saddle relaxed again in PBEsol, in our DFT code, with steps from PET-MAD (94 atoms): 228 s on 8 vCPUs (AMD EPYC 9755).", "tighter PBEsol relaxations of the phases in our DFT code (94 atoms): 212 s on 8 vCPUs (AMD EPYC 9755).", "PBEsol single points in our DFT code, with a search for lower electronic states (94 atoms): 72 s on 8 vCPUs (AMD EPYC 9755).", "the phases, bands and saddle relaxed again in LDA, in our DFT code, with steps from PET-MAD (94 atoms): 291 s on 8 vCPUs (Intel Xeon 6975P-C).", "tighter LDA relaxations of the phases in our DFT code (94 atoms): 132 s on 8 vCPUs (AMD EPYC 9755).", "LDA single points in our DFT code, with a search for lower electronic states (94 atoms): 56 s on 8 vCPUs (AMD EPYC 9755).", "HSE06 single points in our DFT code, with a search for lower electronic states (94 atoms): 40 s on one H100."]}